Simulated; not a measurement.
{"formula": "Fe2Ni9Al", "space_group": "P4/mmm", "property": "orbital make-up of the electronic states", "method": {"name": "r²SCAN, with Löwdin's projections of the states", "program": "our DFT code", "known_error": "In our tests on 61 crystals, our DFT code and VASP agreed within 0.05 eV on a centre and 1 point on a share nine times in ten, but another choice of orbitals often changes a share by 10 to 60% of itself, and typically moves a centre by 0.1 eV, or by 0.3 for an early metal's d and 0.7 for a metal's p."}, "notes": ["Our DFT code projects the states on free atoms' orbitals, made orthogonal by Löwdin's method, and our own script averages over energy, so counts and shares are approximate.", "A shell's centre is the mean energy of the middle 80% of its filled states, over all its element's atoms, and its marks are the means around their 10% and 90% points. Its count includes its share of the bonds, so a formally empty shell has one too.", "Energies are from the Fermi level, and states are counted down to −12 eV, or −17 for Al 3p. A shell may have gaps between its marks, so its centre is a mean and needn't be a level. Weight in a distant band can pull a mark far out, and the centre too.", "Densities of states are of both spins, and are converged to about 5%, except beside narrow peaks and in dips. Those at the Fermi level are averaged over about 0.1 eV, so beside a steep edge they take in its tail.", "The rest of the states lies in shells that aren't named, such as most elements' outer s, or in no orbital, as between the atoms. Most metals' empty p shells aren't projected on, so their neighbours' counts and shares take in part of that weight.", "The remaining notes are on the crystal's structure and ground state.", "r²SCAN can give a metal moments that are too large, or that the real one lacks, and can choose the wrong order."], "structure": {"cell": {"a": 3.52, "c": 10.552}, "sites": [["Fe", "2g", 0, 0, 0.3332], ["Ni", "1c", 0.5, 0.5, 0], ["Ni", "2e", 0, 0.5, 0.5], ["Ni", "2h", 0.5, 0.5, 0.3341], ["Ni", "4i", 0, 0.5, 0.1693], ["Al", "1a", 0, 0, 0]], "relaxed_in": "r²SCAN", "starting_structure": "a calculated one from the Alexandria database"}, "values": {"filled_shells": {"Fe 3d": {"electrons_per_atom": 6.6, "centre_eV": -3.76, "lower_mark_eV": -5.5, "upper_mark_eV": -1.4}, "Ni 3d": {"electrons_per_atom": 8.8, "centre_eV": -2.37, "lower_mark_eV": -4.3, "upper_mark_eV": -1.0}, "Al 3p": {"electrons_per_atom": 2.5, "centre_eV": -4.39, "lower_mark_eV": -7.4, "upper_mark_eV": -1.5}}, "states_at_the_fermi_level_per_eV_per_atom": 0.49, "mean_states_per_eV_per_atom_in_ranges_from_the_fermi_level": {"−1.5 to 0 eV": 1.34, "−0.3 to 0 eV": 0.44, "0 to 0.3 eV": 0.61, "0 to 1.5 eV": 0.79}, "shares_at_the_fermi_level_percent": {"Ni 3d": 78, "Fe 3d": 6, "Al 3p": 3, "the rest": 13}, "states_at_the_fermi_level_per_eV_per_atom_of_its_element": {"Fe 3d": 0.17, "Ni 3d": 0.51, "Al 3p": 0.17}}, "ground_state": {"method": "r²SCAN", "program": "our DFT code", "energy_above_hull_meV_per_atom": 0, "magnetic_order": "ferromagnetic"}, "notes_on_the_results": {"notes": ["Within 1.5 eV of the Fermi level the density of states, per eV and atom and averaged over about 0.1 eV, is highest (3.04) at the lower end of that range. Within 1.5 eV of the Fermi level it is lowest (0.43) at the upper end of that range."]}, "run_times": {"this_property": ["Our DFT code, r²SCAN single point with density of states (12 atoms, 400 k-points, 2,527-point k-mesh for the density of states, spin-polarised): 68 s on 16 vCPUs (AMD EPYC)."]}}